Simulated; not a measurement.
{"formula": "SrAu4In4", "space_group": "P4_2/nmc", "property": "Bader charges", "method": {"name": "r²SCAN, with Bader's analysis of the density", "program": "our DFT code", "known_error": "In our tests on over 100 crystals, our DFT code's and VASP's mean charges of an element differed by 0.01 e in the median, and by about 0.3 e at most, in perchlorates, where our DFT code's match a calculation with all the electrons."}, "notes": ["A Bader charge is not an oxidation state: in a salt it's usually smaller, and in an alloy it also counts how the atoms share the space.", "Our own script averages the atoms' charges, and gives any maximum of the density on a bond between two like atoms of a non-metal or metalloid to those atoms.", "Electrons between the atoms, as in an electride, count as an atom's unless the density has a maximum there.", "The values leave out spin–orbit coupling."], "values": {"mean_charges_e": {"Sr": 1.52, "Au": -0.95, "In": 0.57}, "mean_basin_volumes_Å3": {"Sr": 22.6, "Au": 27.8, "In": 21.0}}, "structure": {"origin_choice": 2, "cell": {"a": 6.906, "c": 9.133}, "sites": [["Sr", "2a", 0.75, 0.25, 0.75], ["Au", "8g", 0.25, 0.0462, 0.5721], ["In", "8g", 0.25, 0.0097, 0.874]], "relaxed_in": "r²SCAN", "starting_structure": "a calculated one from the Alexandria database"}, "ground_state": {"method": "r²SCAN", "program": "our DFT code", "energy_above_hull_meV_per_atom": 59, "magnetic_order": "none"}, "run_times": {"this_property": ["Our DFT code, r²SCAN single point with Bader charges (18 atoms, 200 k-points): 22 s on 16 vCPUs (Intel Xeon)."]}}